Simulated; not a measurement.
{"formula": "La2O3", "space_group": "Ia-3", "property": "Seebeck coefficient against doping and temperature", "of": {"carriers": "electrons"}, "method": {"name": "Boltzmann equation at a constant relaxation time, on HSE06's bands with spin–orbit coupling, as our own script fitted them to its levels and r²SCAN's", "program": "The DFT code and BoltzTraP2 26.3.1", "known_error": "In our only tests with gaps over 1 eV in r²SCAN, on three oxides and TiCoSb, whose gaps reach 2.2 eV, it fell short of all 14 measured coefficients, typically by a third. Our checks add no k-points between the lines that a note describes, so a value can occasionally be off by several times what they show, above all where many bands cross near an edge, as in a supercell."}, "notes": ["Each mass is that of one parabolic band with as many electrons and the same conductivity or Seebeck coefficient. The Seebeck mass is null where no such band was found.", "While one sign of carrier conducts, the coefficient depends on how the relaxation time changes with energy, and not on its length. The second set of values has scattering in proportion to the density of states, which in doped crystals missed measurements by more, nearly always falling short, and sometimes had the wrong sign.", "The highest power factor is sought among the dopings of 10¹⁷ to 10²¹ per cm³ that give the coefficient the carriers' own sign, and leave the Fermi level within 0.5 eV of the gap.", "Doping only moves the Fermi level in the static crystal's bands, which is crude at 10²¹ per cm³. Phonon drag and polarons are left out, and whether the crystal can be so doped or so heated isn't calculated.", "The remaining notes are on the crystal's structure and ground state.", "The gap in r²SCAN is typically 20 to 30% too narrow, by our tests."], "values": {"net_doping_per_cm3": [1e+18, 1e+19, 1e+20, 1e+21], "seebeck_coefficient_microvolt_per_K": {"300 K": [-429, -238, -80, 2], "600 K": [-520, -324, -144, null], "900 K": [-580, -383, -197, -61]}, "seebeck_coefficient_with_scattering_by_density_of_states_microvolt_per_K": {"300 K": [-379, -191, -49, null], "600 K": [-467, -271, -92, null], "900 K": [-521, -323, -135, 23]}, "conductivity_over_relaxation_time_1e18_per_ohm_m_s": {"300 K": [0.045, 0.44, 4.2, null], "600 K": [0.041, 0.41, 3.8, 17], "900 K": [0.033, 0.32, 2.9, 14]}, "fermi_level_above_the_conduction_band_bottom_eV": {"300 K": [-0.06, 0.0, 0.12, 0.39], "600 K": [-0.18, -0.06, 0.1, 0.35], "900 K": [-0.34, -0.16, 0.04, 0.3]}, "conductivity_mass_in_electron_masses": {"300 K": [0.63, 0.64, 0.67, null], "600 K": [0.69, 0.69, 0.75, 1.7], "900 K": [0.86, 0.87, 0.96, 2.1]}, "seebeck_mass_in_electron_masses": {"300 K": [0.61, 0.61, 0.6, null], "600 K": [0.62, 0.62, 0.62, null], "900 K": [0.65, 0.66, 0.67, 0.69]}, "highest_power_factor_over_relaxation_time_1e10_W_per_m_K2_s": {"300 K": null, "600 K": null, "900 K": 12}, "doping_at_that_power_factor_per_cm3": {"300 K": null, "600 K": null, "900 K": 2e+20}, "seebeck_coefficient_at_that_power_factor_microvolt_per_K": {"300 K": null, "600 K": null, "900 K": -166}, "gap_of_these_bands_eV": 4.91}, "structure": {"cell": {"a": 11.379}, "sites": [["La", "8a", 0, 0, 0], ["La", "24d", 0.2789, 0, 0.25], ["O", "48e", 0.102, 0.1393, 0.6285]], "relaxed_in": "r²SCAN", "starting_structure": "a calculated one from the Materials Project"}, "ground_state": {"method": "r²SCAN", "program": "dft", "energy_above_hull_meV_per_atom": 0, "magnetic_order": "none"}, "notes_on_the_results": {"notes": ["The bands are r²SCAN's, corrected by a fit to HSE06's own levels at 27 k-points. Near the edges the fit misses a point that is left out of it by about 4 meV, on average.", "The bands have a gap of 4.91 eV, against a gap of 3.87 eV in r²SCAN with spin–orbit coupling. HSE06 places f bands only roughly, so these results would be unreliable if the narrow f bands of La lay near a band edge, which this calculation doesn't tell.", "Within 0.3 eV of their bottom, the conduction bands have minima at Γ (one valley).", "The sums count the calculated bands' states within 1.2 eV of the band edges, with BoltzTraP2's limit on the Fermi function's argument (fd._FD_XMAX) set to 60. For the second set, our script finds the mean squared velocity at each energy in bins of 0.005 meV, on up to eight randomly shifted k-meshes.", "BoltzTraP2 interpolated the bands from 133 k-points that symmetry leaves distinct, and misses further points near the edges by about 1 meV. The crystal's lattice planes lie up to 8.0 Å apart, so each k-point near a band edge was put on a line of 16 across the zone, at right angles to those planes. As a check, the sums were repeated with lines of half as many, with other random shifts. That changes the given tables of Seebeck coefficients and conductivities by 5% or less, with a coefficient's size taken as at least 86 μV/K and at most 500. Any that it changes by over 5%, or doesn't give, is null, as is an axis's coefficient wherever its conductivity is. So is any mass or power factor that rests on one, or itself changes by over 10%, or whose best doping isn't settled."]}, "run_times": {"this_property": ["r²SCAN+SOC single point with band energies, 7 runs (40 atoms, 3×3×3 k-mesh): from 29 s (bands at 2 k-points) to 5.8 min (bands at 39 k-points) on 16 vCPUs, summing to 17 min.", "Gaussian-process model of a hybrid's correction to the bands, 3 runs: 1 to 2 s each on 4 vCPUs (AMD EPYC), summing to 5 s.", "HSE06+SOC single point with band energies, 4 runs (40 atoms, 2×2×2 k-mesh, bands at 6 k-points, light settings): 2.8 to 3.5 min each on 32 vCPUs (AMD EPYC), summing to 13 min.", "BoltzTraP2, band interpolation and Boltzmann transport, 2 runs (40 atoms, 46 bands): 35 s (49 irreducible k-points) and 37 s (133 irreducible k-points) on 4 vCPUs (Intel Xeon).", "BoltzTraP2, band interpolation and search for valleys (40 atoms, 46 bands, 23 irreducible k-points): 2 s on 4 vCPUs (Intel Xeon).", "Together these used 11 vCPU-hours."]}}